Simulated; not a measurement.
{"formula": "Ni2TiSn", "space_group": "Fm-3m", "property": "Bader charges", "method": {"name": "r²SCAN, with Bader's analysis of the density", "program": "our DFT code", "known_error": "In our tests on over 100 crystals, our DFT code's and VASP's mean charges of an element differed by 0.01 e in the median, and by about 0.3 e at most, in perchlorates, where our DFT code's match a calculation with all the electrons."}, "notes": ["A Bader charge is not an oxidation state: in a salt it's usually smaller, and in an alloy it also counts how the atoms share the space.", "Our own script averages the atoms' charges, and gives any maximum of the density on a bond between two like atoms of a non-metal or metalloid to those atoms.", "Electrons between the atoms, as in an electride, count as an atom's unless the density has a maximum there.", "The values leave out spin–orbit coupling."], "structure": {"cell": {"a": 6.067}, "sites": [["Ni", "8c", 0.25, 0.25, 0.25], ["Ti", "4a", 0, 0, 0], ["Sn", "4b", 0.5, 0.5, 0.5]], "relaxed_in": "r²SCAN", "starting_structure": "a measured one from the Crystallography Open Database"}, "values": {"mean_charges_e": {"Ni": -0.68, "Ti": 1.37, "Sn": -0.02}, "mean_basin_volumes_Å3": {"Ni": 14.0, "Ti": 10.0, "Sn": 17.8}}, "ground_state": {"method": "r²SCAN", "program": "our DFT code", "energy_above_hull_meV_per_atom": 56, "magnetic_order": "none"}, "run_times": {"this_property": ["Our DFT code, r²SCAN single point with Bader charges (4 atoms, 16×16×16 k-mesh): 12 s on 4 vCPUs (AMD EPYC)."]}}